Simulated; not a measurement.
{"formula": "ScGa3N4", "space_group": "Cm", "property": "point defect", "of": {"defect": "Mg on Sc's site"}, "method": {"name": "r²SCAN supercell at one k-point, searched from several starting structures in PBEsol, relaxed in VASP, given its energies by single points in our DFT code, corrected for its size, and set against HSE06's band edges, with VASP's changes of energy in a larger supercell of 144 atoms", "program": "VASP 6.6.1 for the supercells' structures, with our DFT code for their energies, our DFT code for the band edges and the permittivity, and pydefect 0.10.1 for the correction", "known_error": "Twenty-four acceptors' levels were 0.26 eV from measured ones on average, and mostly too deep, and localised holes were up to 0.8 eV too deep; formation energies were 0.5 eV off for Schottky and Frenkel pairs, nearly all in halides, and a like calculation of neutral oxygen vacancies was 0.8 eV off; those tests had no larger supercell, with which 21 acceptors' error fell from 0.22 to 0.16 eV. All those tests but the oxygen vacancies' had VASP's energies for the supercells, and not our DFT code's. The cells weren't relaxed again in our DFT code, which would usually change the energies only slightly. A capture's relaxation and emission peak are more sensitive to that."}, "notes": ["Charges from +3 to −1 were calculated, in a supercell of 72 atoms whose images lie 9.8 Å apart. There, at one mean-value k-point, away from Γ, VASP relaxed 26 defect structures with PBEsol, and then, with r²SCAN, the best at each charge that the defect held. A relaxation stops, often at its first step in the second functional, once it is predicted to gain under 4 meV more in the first or 8 meV in the second, and that gain is counted. One that runs out of steps may have up to 50 meV left. The size correction (after Kumagai and Oba) uses a static permittivity of 10.5 to 11.8 by axis.", "The remaining notes are on the crystal's structure and ground state.", "The gap in r²SCAN is typically 20 to 30% too narrow, by our tests."], "caution": "Some of these results are doubtful; see the notes after them.", "structure": {"cell": {"a": 11.922, "b": 3.263, "c": 5.664, "beta": 118.33}, "sites": [["Sc", "2a", 0, 0, 0], ["Ga", "2a", 0.2433, 0, 0.9038], ["Ga", "2a", 0.4974, 0, 0.4916], ["Ga", "2a", 0.7493, 0, 0.4161], ["N", "2a", 0.057, 0, 0.7067], ["N", "2a", 0.3067, 0, 0.3015], ["N", "2a", 0.5645, 0, 0.242], ["N", "2a", 0.8014, 0, 0.8011]], "relaxed_in": "r²SCAN", "starting_structure": "an ordered model of a disordered alloy, made by putting other elements into a structure from the Materials Project or the Crystallography Open Database and relaxing it with the learned potential PET-OMat"}, "values": {"host_band_gap_eV": 3.39, "stable_charges": [0, -1], "further_charges_may_be_stable": true, "transition_levels": [{"charges": "0/-1", "above_valence_band_eV": 0.76, "below_conduction_band_eV": 2.63, "kind": "hole localised at the defect"}], "formation_energy_with_fermi_level_at_valence_band_top_eV": {"+1": 1.54, "0": 1.01, "-1": 1.77}, "formation_energy_with_fermi_level_in_mid_gap_eV": 0.08, "growth_for_these_energies": {"favours_the_defect": "most", "chemical_potentials_from_elements_at_0_K_eV": {"Mg": -0.85, "Sc": -3.33}, "in_equilibrium_with": ["the phases into which the crystal would decompose, in its place", "N₂ gas at 1000 K and 1 bar", "solid GaN from the Materials Project", "solid Mg₃N₂ from the Materials Project"]}, "unpaired_electrons": {"0": 1, "-1": 0}}, "ground_state": {"method": "r²SCAN", "program": "our DFT code", "energy_above_hull_meV_per_atom": 135, "magnetic_order": "none"}, "notes_on_the_results": {"notes": ["Aligned by the mean electrostatic potential, HSE06's valence-band top lies 0.54 eV below r²SCAN's, and its conduction-band bottom 0.28 eV above r²SCAN's, whose gap is 2.57 eV with the supercell's settings. Unless it is said below, a deep level stays put while those edges move, so its depth changes by that edge's shift.", "The formation energies and levels are from single points in our DFT code with r²SCAN, at the same k-point, on the structures that VASP relaxed: the perfect cell's and the defect's at charges of +3, +2, +1, 0 and −1, and also as the trapped hole distorts it. The elements' energies are our DFT code's too, as the chemical potentials are. The structures, the spins, the orbitals that decide which states count, the changes in the larger supercell and the relaxation that follows a capture are VASP's. So are r²SCAN's own gap and band edges above.", "With r²SCAN, VASP also relaxed the states that are stable or nearly so in a larger supercell, of 144 atoms whose images lie 12.4 Å apart, and corrected them likewise. That changed their energies by −0.04 eV at 0 with the hole trapped and 0.00 eV at −1. The results include those changes, while the structures, the relaxation that follows a capture and any other state's energy are the first cell's. Counting from the valence-band top, the first cell alone gave (0/−1) at 0.72 eV.", "At the level (0/−1) the hole is localised on a pair of N that were 3.25 Å apart. Its energy is taken from the orbital that it empties, in the distorted cell with that orbital filled, since r²SCAN would spread it out, and moves with the valence-band top from r²SCAN to HSE06. It isn't known whether the defect can turn positive, since no starting structure put a second hole into the first one's distortion.", "At a charge of −1, it has 4 N at 2.02 to 2.06 Å, where Sc had 4 N at 2.03 to 2.08 Å. At a charge of 0 the defect has the localised hole. It is shared by two N, which close from 3.25 to 3.03 Å and hold 32% and 28% of its orbital.", "At a charge of +1 it or the atoms near it can rearrange, but the best such structure that was found misses being stable by 0.53 eV where it comes nearest: it has 4 N at 1.95 to 2.00 Å, where Sc had 4 N at 2.03 to 2.08 Å, and lies 0.5 Å off the site, and 2 N atoms have moved 0.8 Å off their sites.", "These energies put the crystal 135 meV per atom above its competing phases of other formulas, so it is taken as level with them, which narrows the chemical potentials' range or fixes them.", "No figures are given for its capture of an electron at a charge of 0, since the larger supercell changed the energies of the two charges, but the atoms' relaxation between them was calculated only in the smaller one.", "At a charge of +3, r²SCAN's own state would be stable. It is left out, since this method can't put a further hole's energy on the same footing as the trapped first one's, so the defect may well turn positive.", "These further numbers aren't settled. A state at a charge of +3 isn't counted, since this method can't put a further, loosely held hole on the same footing as the trapped first one. If it is counted, then by r²SCAN's own states, at +3, +2, +1, 0 and −1, without the trapped one, (+3/−1) lies 0.32 eV above the valence-band top.", "N₂ is taken as no richer than at 1000 K and 1 bar, and all else is at 0 K. With the Fermi level less than 1.62 eV below the conduction-band bottom its energy is below zero, so it would form until it had pushed the Fermi level back. No growth is in equilibrium with so unstable a crystal. Its own atoms' chemical potentials are on average 0.14 eV higher than those that are used, and one element's may be several times that, which would shift the formation energies, but not the levels.", "Only the nearest neighbours are listed, so longer bonds may be left out. HSE06 often makes so wide a gap too narrow, by a few tenths of an eV or, in the widest, by over 2 eV, so levels may lie further from one edge or both than is given, and one just inside the true gap may be missed. The edges' error also passes into the formation energies of charged states, and of those with a shallow or localised carrier."]}, "run_times": {"this_property": ["Our DFT code, r²SCAN single point, 8 runs: from 5 s (8 atoms, 96 k-points) to 2.0 min (72 atoms, 1 k-point, spin-polarised) on 4 vCPUs (Intel Xeon), summing to 5.5 min.", "Our DFT code, HSE06 single point with band energies (8 atoms, 108 k-points, bands at 4 k-points): 42 s on 16 vCPUs (AMD EPYC).", "Our DFT code, r²SCAN single point with band energies, 2 runs (8 atoms, 225 k-points): 8 s (bands at 4 k-points) and 9 s (bands at 19 k-points) on 4 vCPUs.", "Our DFT code, r²SCAN DFPT Γ-point phonons, permittivity and Born charges with their ground state (8 atoms, 160 k-points, further k-points of its own for the field's response): 17 s on 16 vCPUs (AMD EPYC).", "pydefect, finite-size charge corrections, 37 runs: 2 to 4 s each on 4 vCPUs, summing to 95 s.", "Its runs, timed or not, include those on the perfect crystal, and any on an element, but not those behind its hull of competing phases."]}}